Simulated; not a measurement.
{"formula": "C14H22O4", "space_group": "P-1", "property": "relaxed structure and formation energy", "method": {"name": "r²SCAN+rVV10", "program": "dft", "known_error": "On molecular and organic crystals with hydrogen in our tests, none with a Hubbard U, it put 14 formation energies 0.1 eV per atom below their measured enthalpies, and made volumes 5% too small, on average. Its competing phases and elements may have used any of our builds. Put on one zero, their energies agreed within 0.13 meV per atom in nine of ten, but about one magnetic run in fifty ended in another state."}, "notes": ["The hull is built from a list of measured and predicted phases of these elements, in the same method. Most of those were relaxed by a learned potential and then loosely by DFT, which in a few left the potential's cell as it was.", "The formation energy leaves out zero-point energy, which matters with so much hydrogen.", "The cohesive energy is relative to free atoms, and not to free molecules.", "An organic compound can lie far above the hull and still keep, since its bonds change only over high barriers.", "The groups are judged by their atoms' distances, and leave out bonds to metals.", "A label such as C1 counts that element's sites, in the structure's order.", "The formation energy is relative to graphite, H₂ molecules and O₂ molecules.", "Our list of phases has no other structure of this formula, so none was compared.", "In a crystal of molecules, the gap in r²SCAN+rVV10 was typically 35 to 45% narrower than by G₀W₀ in our tests."], "structure": {"cell": {"a": 8.214, "b": 9.542, "c": 9.787, "alpha": 65.09, "beta": 85.91, "gamma": 74.61}, "sites": [["C", "2i", 0.029, 0.0468, 0.2588], ["C", "2i", 0.1141, 0.0496, 0.1378], ["C", "2i", 0.1609, 0.5919, 0.2251], ["C", "2i", 0.1566, 0.879, 0.7374], ["C", "2i", 0.1629, 0.1798, 0.5814], ["C", "2i", 0.2378, 0.3657, 0.1436], ["C", "2i", 0.238, 0.7702, 0.8932], ["C", "2i", 0.2591, 0.5271, 0.1183], ["C", "2i", 0.259, 0.0078, 0.6757], ["C", "2i", 0.2801, 0.524, 0.6859], ["C", "2i", 0.3162, 0.6851, 0.6412], ["C", "2i", 0.3444, 0.8346, 0.9363], ["C", "2i", 0.3488, 0.9859, 0.8154], ["C", "2i", 0.3863, 0.7436, 0.4851], ["H", "2i", 0.0547, 0.1089, 0.0251], ["H", "2i", 0.0279, 0.5942, 0.2191], ["H", "2i", 0.0922, -0.0132, 0.3702], ["H", "2i", 0.0666, 0.2244, 0.6465], ["H", "2i", 0.1006, 0.1911, 0.4812], ["H", "2i", 0.1045, 0.3706, 0.1354], ["H", "2i", 0.1717, 0.7119, 0.1993], ["H", "2i", 0.2106, 0.5143, 0.3407], ["H", "2i", 0.1881, 0.5347, 0.6042], ["H", "2i", 0.2485, -0.0072, 0.1482], ["H", "2i", 0.2281, 0.4838, 0.7973], ["H", "2i", 0.2508, 0.2552, 0.5473], ["H", "2i", 0.2873, 0.2779, 0.2567], ["H", "2i", 0.3057, 0.3244, 0.062], ["H", "2i", 0.2998, 0.749, 0.4021], ["H", "2i", 0.3576, 0.9683, 0.6083], ["H", "2i", 0.3923, 0.5244, 0.1228], ["H", "2i", 0.3948, 0.4335, 0.6884], ["H", "2i", 0.4075, 0.8622, 0.4479], ["H", "2i", 0.4073, 0.676, 0.7233], ["H", "2i", 0.4858, 0.8506, 0.0761], ["H", "2i", 0.5067, 0.661, 0.4841], ["O", "2i", 0.1599, 0.7966, 0.644], ["O", "2i", 0.193, 0.6349, 0.9634], ["O", "2i", 0.4165, 0.0834, 0.8233], ["O", "2i", 0.4311, 0.7736, 0.0687]], "relaxed_in": "r²SCAN+rVV10", "before_relaxation": {"source": "a measured one from the Crystallography Open Database", "space_group": "P-1", "cell": {"a": 8.451, "b": 9.701, "c": 9.863, "alpha": 65.48, "beta": 86.54, "gamma": 75.41}, "sites": [["C", "2i", 0.0199, 0.0539, 0.2568], ["C", "2i", 0.1009, 0.0555, 0.1382], ["C", "2i", 0.1609, 0.5893, 0.2225], ["C", "2i", 0.1606, 0.8764, 0.7394], ["C", "2i", 0.165, 0.1728, 0.589], ["C", "2i", 0.239, 0.3719, 0.1356], ["C", "2i", 0.2395, 0.7704, 0.8943], ["C", "2i", 0.2575, 0.5302, 0.1155], ["C", "2i", 0.2592, 0.0044, 0.68], ["C", "2i", 0.2841, 0.5328, 0.6793], ["C", "2i", 0.3176, 0.6907, 0.6397], ["C", "2i", 0.3409, 0.8343, 0.9384], ["C", "2i", 0.3471, 0.9831, 0.819], ["C", "2i", 0.3825, 0.7538, 0.4845], ["H", "2i", 0.0453, 0.104, 0.0428], ["H", "2i", 0.0453, 0.5924, 0.2123], ["H", "2i", 0.0812, 0.0039, 0.3495], ["H", "2i", 0.0819, 0.2069, 0.65], ["H", "2i", 0.1115, 0.1793, 0.5004], ["H", "2i", 0.123, 0.3774, 0.1236], ["H", "2i", 0.1717, 0.6948, 0.2], ["H", "2i", 0.203, 0.5192, 0.3249], ["H", "2i", 0.2043, 0.5421, 0.6059], ["H", "2i", 0.2151, 0.008, 0.148], ["H", "2i", 0.2399, 0.4963, 0.7788], ["H", "2i", 0.2409, 0.2407, 0.5582], ["H", "2i", 0.2816, 0.2941, 0.2356], ["H", "2i", 0.3005, 0.3417, 0.0606], ["H", "2i", 0.3045, 0.7594, 0.4117], ["H", "2i", 0.3444, 0.9746, 0.6154], ["H", "2i", 0.3759, 0.5255, 0.1266], ["H", "2i", 0.3861, 0.4576, 0.679], ["H", "2i", 0.3969, 0.8586, 0.4597], ["H", "2i", 0.3992, 0.681, 0.7145], ["H", "2i", 0.4708, 0.8417, 0.0742], ["H", "2i", 0.4881, 0.6842, 0.4821], ["O", "2i", 0.1651, 0.7961, 0.6452], ["O", "2i", 0.1948, 0.6362, 0.9623], ["O", "2i", 0.4148, 0.077, 0.8287], ["O", "2i", 0.4239, 0.7759, 0.0718]]}}, "values": {"formation_energy_eV_per_atom": -0.261, "energy_above_hull_meV_per_atom": 172, "cohesive_energy_eV_per_atom": 4.53, "band_gap_eV": 3.31, "gap_is_direct": false, "least_direct_gap_eV": 3.33, "density_g_per_cm3": 1.26, "volume_Å3_per_atom": 8.38, "magnetic_order": "none", "covalent_groups_of_non_metals_per_formula_unit": {"C14H22O4": 1}, "dimensions_of_bonding": 0, "is_polar": false, "nearest_neighbours_Å": {"H–O": 0.99, "C–H": 1.08, "C–O": 1.23}, "neighbours": {"C1": "1 H at 1.09 Å and 2 C at 1.33 and 1.51 Å (C–C–C 127°)", "C2": "2 H at 1.08 and 1.09 Å (117° apart) and 1 C at 1.33 Å", "C3, C5, C6, C10 and C14": "3 H at 1.09 Å and 1 C at 1.51 to 1.52 Å", "C4": "1 O at 1.43 Å and 3 C (2 at 1.51 and 1 at 1.56 Å)", "C7, C12 and C13": "1 O at 1.23 to 1.34 Å and 2 C at 1.37 to 1.51 Å", "C8 and C11": "1 H at 1.09 to 1.10 Å, 1 O at 1.44 to 1.47 Å and 2 C at 1.51 to 1.52 Å", "C9": "1 H at 1.10 Å and 3 C (1 at 1.51, 1 at 1.52 and 1 at 1.56 Å)", "H1, H2, H3, H4, H5, H6, H7, H8, H9, H10, H11, H12, H13, H14, H15, H16, H17, H18, H19, H20 and H22": "1 C at 1.08 to 1.10 Å", "H21": "1 O at 0.99 Å, facing 1 O at 1.71 Å (O–H···O 152°)", "O1 and O2": "2 C at 1.32 to 1.47 Å (118 to 119° apart)", "O3": "1 C at 1.23 Å", "O4": "1 H at 0.99 Å and 1 C at 1.34 Å"}, "lowest_mixture_of_other_formulas": [{"formula": "CH4", "space_group": "I-43m", "share_of_atoms": 0.438, "formation_energy_eV_per_atom": -0.258, "structure_is_from": "the Materials Project"}, {"formula": "H2O", "space_group": "R-3", "share_of_atoms": 0.3, "formation_energy_eV_per_atom": -1.067, "structure_is_from": "the Materials Project"}, {"formula": "C", "share_of_atoms": 0.263}], "energy_above_that_mixture_meV_per_atom": 172}, "measured": ["Measured at 150 K: a = 8.451 Å, b = 9.701 Å, c = 9.863 Å, α = 65.48°, β = 86.54° and γ = 75.41° (Journal of Organic Chemistry, 2012; COD 4027300). The relaxed volume is 5.8% smaller. In the measured cell, the relaxed fractional coordinates put every atom but H within 0.12 Å of its measured place, and every H within 0.29 Å. A measured place of H is often rough, above all where it was found with X-rays, which hardly see H and put it too near the atom that it is bonded to."], "notes_on_the_results": {"notes": ["DFT reaches this structure both by itself and after a learned potential has taken the relaxation's first steps. No distortion of lower symmetry was looked for, except any that an order of spins or orbitals brings, so the crystal may be unstable against one.", "Its volume ends 6% smaller than in the measured structure from which it began. The calculation leaves out thermal and zero-point expansion.", "The strongest bonds, judged by their lengths, form separate C₁₄H₂₂O₄ groups, and the shortest contact between those is H–O at 1.71 Å. Between atoms other than H it is O–O at 2.62 Å.", "No moments survive from a start with parallel spins.", "The band gap is indirect, from the zone-boundary point k = (0, 0.5, 0) to the zone-boundary point k = (0.5, 0.5, 0.5). The least direct gap lies at the zone-boundary point k = (0.5, 0.5, 0.5). Here k is in the reciprocal axes of the conventional cell."]}, "run_times": {"relaxation_and_ground_state": ["The learned potential PET-MAD, first guess at the structure, which DFT may not use (80 atoms): 68 s on 4 vCPUs (AMD EPYC).", "r²SCAN+rVV10 single point, 2 runs (80 atoms, 18 k-points, spin-polarised): 20 to 30 s each on 16 vCPUs (Intel Xeon).", "r²SCAN+rVV10 relaxation, 4 runs (80 atoms): from 28 s (8 k-points, 12 steps) to 84 s (18 k-points, 13 steps) on 16 vCPUs (Intel Xeon), summing to 3.2 min.", "r²SCAN+rVV10 single point with band energies, 2 runs (80 atoms, 18 k-points): 24 s (bands at 30 k-points) and 41 s (bands at 70 k-points) on 16 vCPUs (Intel Xeon).", "Together these used 86 vCPU-minutes."]}}